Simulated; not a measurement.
{"formula": "AlTi4N3", "space_group": "P6_3/mmc", "property": "the optical frequencies, with the atoms that move in each", "method": {"name": "lattice dynamics at Γ, starting from the crystal as relaxed in vdW-DF-cx", "program": "VASP 6.6.1", "run_in": "vdW-DF-cx", "as_run": ["VASP calculated the vibrations at Γ from displacements in vdW-DF-cx, for the relaxed crystal."], "in_general": "The harmonic frequencies at the zone centre of the primitive cell are calculated in the ground state's own method and magnetic order, for a metal or an insulator. They leave out the longitudinal shift, anharmonicity and the rest of the zone, so they can't show that a crystal is stable. Against 15 or more crystals' measurements, r²SCAN's and HSE06's highest frequency was typically 2 or 3% off, more if soft. Our DFT code gives the force constants, or VASP the forces on displaced atoms, from which our own scripts take them. The scripts impose the crystal's symmetry and the acoustic sum rule, and find the modes."}, "notes": ["VASP calculated the vibrations at Γ from displacements in vdW-DF-cx, for the relaxed crystal."], "values": {"lowest_optical_vibration_at_Γ_in_cm⁻¹": 69, "highest_vibration_at_Γ_without_the_longitudinal_shift_in_cm⁻¹": 619}, "structure": {"cell": {"a": 2.968, "c": 23.322}, "sites": [["Al", "2c", "1/3", "2/3", 0.25], ["Ti", "4e", 0, 0, 0.1542], ["Ti", "4f", "1/3", "2/3", 0.0538], ["N", "2a", 0, 0, 0], ["N", "4f", "1/3", "2/3", 0.6054]], "relaxed_in": "vdW-DF-cx", "starting_structure": "a measured one from the Crystallography Open Database"}, "notes_on_the_results": {"notes": ["Optical vibrations at Γ in cm⁻¹, each with the element that has the largest share of its kinetic energy: 69 (×2, 81% Ti), 100 (×2, 61% Ti), 105 (81% Ti), 144 (×2, 88% Ti), 156 (66% Ti), 161 (×2, 69% Al), 185 (×2, 64% Al), 216 (×2, 96% Ti), 221 (×2, 77% Ti), 223 (88% Ti), 241 (×2, 94% Ti), 241 (×2, 100% Ti), 279 (51% Al), 334 (62% Al), 348 (95% Ti), 380 (60% Ti), 404 (100% Ti), 413 (88% Ti), 511 (×2, 89% N), 511 (×2, 89% N), 573 (82% N), 573 (83% N), 586 (88% N), 587 (87% N), 592 (×2, 88% N), 593 (×2, 88% N), 603 (×2, 88% N), 604 (×2, 88% N), 611 (94% N), 619 (94% N).", "Each element's frequency in cm⁻¹, if one of its atoms moved in every primitive cell, all in step, with the other atoms held, as a root mean square over sites and directions: Al 225, Ti 277 and N 545. That leaves out the forces between an atom and its own copies, the nearest 3.0 Å away, so an atom that moved alone could be far faster. The root mean square of all the frequencies at Γ, with the three acoustic ones as zero, is 395 cm⁻¹."]}, "run_times": {"this_calculation": ["VASP, vdW-DF-cx forces in one displaced cell for Γ phonons, 9 runs (16 atoms, 867 k-points): 9.1 to 30 min each on 16 vCPUs, summing to 2.9 h."]}}